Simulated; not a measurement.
{"formula": "ZrTi3Bi2", "space_group": "C2/m", "property": "relaxed structure and formation energy", "method": {"name": "r²SCAN", "program": "dft", "known_error": "On compounds other than oxides and halides in our tests, it missed measured formation enthalpies by 0.06 eV per atom and volumes by 1.6% on average. Its competing phases and elements may have used any of our builds. Put on one zero, their energies agreed within 0.13 meV per atom in nine of ten, but about one magnetic run in fifty ended in another state."}, "notes": ["A learned potential took the relaxation's first steps, and DFT finished it. No distortion of lower symmetry was looked for, except any that an order of spins or orbitals brings, so the crystal may be unstable against one.", "The values with spin–orbit coupling rest on a further run, with no atom moved and the spins started along c. All the others leave it out. In our tests on four compounds of Pb, formation energies lay 0.12 eV per atom below measured enthalpies on average without the coupling, and 0.03 below with it.", "The hull is built from a list of measured and predicted phases of these elements, in the same method. Most of those were relaxed by a learned potential and then loosely by DFT, which in a few left the potential's cell as it was.", "In our tests the cohesive energies of 22 transition metals missed by 0.4 eV per atom on average, and a compound carries its elements' errors in proportion.", "Without spin–orbit coupling, which lowers free atoms of Tl, Pb, Bi and Po, the cohesive energy is too high.", "The states at the Fermi level are averaged over about 0.1 eV.", "A label such as Ti1 counts that element's sites, in the structure's order.", "The formation energy is relative to ω-Zr (lower in r²SCAN than its usual form), ω-Ti (lower in r²SCAN than its usual form) and rhombohedral Bi.", "Our list of phases has no other structure of this formula, so none was compared.", "r²SCAN can give a metal moments that are too large, or that the real one lacks, and can choose the wrong order."], "caution": "Some of these results are doubtful; see the notes after them.", "structure": {"cell": {"a": 17.435, "b": 3.792, "c": 10.211, "beta": 122.89}, "sites": [["Zr", "4i", 0.1108, 0, 0.0676], ["Ti", "4i", 0.0432, 0, 0.6767], ["Ti", "4i", 0.3247, 0, 0.0969], ["Ti", "4i", 0.4086, 0, 0.4673], ["Bi", "4i", 0.2308, 0, 0.7478], ["Bi", "4i", 0.4726, 0, 0.8028]], "relaxed_in": "r²SCAN", "before_relaxation": {"source": "a calculated one from the Alexandria database", "space_group": "C2/m", "cell": {"a": 17.423, "b": 3.811, "c": 10.185, "beta": 122.94}, "sites": [["Zr", "4i", 0.1119, 0, 0.0617], ["Ti", "4i", 0.0403, 0, 0.6734], ["Ti", "4i", 0.3249, 0, 0.0973], ["Ti", "4i", 0.4107, 0, 0.4662], ["Bi", "4i", 0.2299, 0, 0.7443], ["Bi", "4i", 0.4682, 0, 0.799]]}}, "values": {"formation_energy_eV_per_atom": -0.207, "energy_above_hull_meV_per_atom": 103, "cohesive_energy_eV_per_atom": 4.26, "band_gap_eV": 0.0, "states_at_fermi_level_per_eV_per_atom": 0.5, "unenhanced_sommerfeld_coefficient_mJ_per_K2_per_mol_of_atoms": 1.19, "density_g_per_cm3": 7.65, "volume_Å3_per_atom": 23.62, "magnetic_order": "antiferromagnetic", "kind_of_order_is_decided_in_this_method": true, "net_moment_μB_per_formula_unit": 0.0, "formation_energy_with_spin_orbit_eV_per_atom": -0.179, "band_gap_with_spin_orbit_eV": 0.0, "states_at_fermi_level_with_spin_orbit_per_eV_per_atom": 0.5, "dimensions_of_bonding": 3, "is_polar": false, "nearest_neighbours_Å": {"Ti–Ti": 2.79, "Ti–Bi": 2.91, "Zr–Bi": 3.02}, "neighbours": {"Zr": "6 Bi (2 at 3.02, 2 at 3.09 and 2 at 3.10 Å), 4 Ti (2 at 3.12, 1 at 3.49 and 1 at 3.57 Å) and 3 Zr (1 at 3.32 and 2 at 3.79 Å)", "Ti1": "7 Ti at 2.79 to 3.06 Å, 3 Bi (2 at 2.91 and 1 at 2.94 Å) and 1 Zr at 3.49 Å", "Ti2": "5 Ti (2 at 2.91, 2 at 2.95 and 1 at 3.23 Å), 4 Bi (2 at 2.95, 1 at 3.01 and 1 at 3.10 Å) and 3 Zr (2 at 3.12 and 1 at 3.57 Å)", "Ti3": "6 Ti (5 at 2.79 to 2.88 and 1 at 3.23 Å) and 3 Bi (2 at 2.92 and 1 at 2.97 Å)", "Bi1": "6 Ti at 2.92 to 3.01 Å and 2 Zr at 3.02 Å", "Bi2": "4 Ti (2 at 2.91, 1 at 2.97 and 1 at 3.10 Å) and 4 Zr (2 at 3.09 and 2 at 3.10 Å)"}, "shortest_distances_of_other_pairs_Å": {"Bi–Bi": 3.6}, "lowest_mixture_of_other_formulas": [{"formula": "Ti2Bi", "space_group": "I4/mmm", "share_of_atoms": 0.5, "formation_energy_eV_per_atom": -0.248, "structure_is_from": "the Materials Project"}, {"formula": "ZrTi2Bi", "space_group": "Cmcm", "share_of_atoms": 0.333, "formation_energy_eV_per_atom": -0.318, "structure_is_from": "Alexandria"}, {"formula": "ZrBi", "space_group": "Cmcm", "share_of_atoms": 0.167, "formation_energy_eV_per_atom": -0.477, "structure_is_from": "the Materials Project"}], "energy_above_that_mixture_meV_per_atom": 103}, "notes_on_the_results": {"notes": ["In its magnetic order, a distortion strains the crystal by up to 0.3% and shifts atoms by up to 0.06 Å, which is averaged out in the structure that is given."]}, "run_times": {"relaxation_and_ground_state": ["The learned potential PET-MAD, first guess at the structure, which DFT may not use (12 atoms): 10 s on 4 vCPUs (AMD EPYC).", "r²SCAN single point, 3 runs (12 atoms): from 36 s (40 k-points, spin-polarised) to 40 s (160 k-points, light settings) on 4 vCPUs (Intel Xeon), summing to 1.9 min.", "r²SCAN single point, 48 runs (spin-polarised): from 8 s (12 atoms, 160 k-points, light settings) to 4.0 min (24 atoms, 96 k-points, light settings) on 16 vCPUs, summing to 60 min.", "r²SCAN relaxation, 6 runs (spin-polarised): from 75 s to 3.3 min (both of those: 12 atoms, 144 k-points, 8 steps) on 16 vCPUs (Intel Xeon), summing to 13 min.", "r²SCAN single point, 2 runs (24 atoms, 96 k-points, spin-polarised, light settings): 3.0 to 3.5 min each on 16 vCPUs (Intel Xeon).", "r²SCAN single point with band energies (24 atoms, 240 k-points, bands at 238 k-points, spin-polarised): 94 s on 16 vCPUs (AMD EPYC).", "r²SCAN single point with density of states (24 atoms, 36 k-points, 288-point k-mesh for the density of states, spin-polarised): 63 s on 16 vCPUs (Intel Xeon).", "r²SCAN+SOC single point with density of states (24 atoms, 36 k-points, 288-point k-mesh for the density of states): 6.9 min on 16 vCPUs (Intel Xeon).", "Together these used 24 vCPU-hours."]}}